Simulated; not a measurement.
{"formula": "Cu2MoTe4", "space_group": "I-42m", "property": "relaxed structure and formation energy", "method": {"name": "r²SCAN+rVV10", "program": "dft", "known_error": "On layered crystals in our tests, it missed measured formation enthalpies by 0.08 eV per atom and volumes by 1.9% on average. Its competing phases and elements may have used one too. Put on one zero, their energies agreed within 0.13 meV per atom in nine of ten, but about one magnetic run in fifty ended in another state."}, "notes": ["A learned potential took the relaxation's first steps, and DFT finished it. No distortion of lower symmetry was looked for, except any that an order of spins or orbitals brings, so the crystal may be unstable against one.", "The values with spin–orbit coupling rest on a further run, with no atom moved. All the others leave it out.", "The hull is built from a list of measured and predicted phases of these elements, in the same method. Most of those were relaxed by a learned potential and then loosely by DFT, which in a few left the potential's cell as it was.", "In our tests the cohesive energies of 22 transition metals missed by 0.4 eV per atom on average, and a compound carries its elements' errors in proportion.", "The formation energy is relative to fcc Cu, bcc Mo and trigonal Te.", "Our list of phases has no other structure of this formula, so none was compared.", "r²SCAN+rVV10 puts Cu's and Ag's filled d levels too high, so such a compound's gap is typically 0.6 to 1.1 eV too narrow, and can close."], "caution": "Some of these results are doubtful; see the notes after them.", "structure": {"cell": {"a": 5.726, "c": 11.769}, "sites": [["Cu", "4c", 0, 0.5, 0], ["Mo", "2a", 0, 0, 0], ["Te", "8i", 0.2514, 0.2514, 0.1331]], "relaxed_in": "r²SCAN+rVV10", "before_relaxation": {"source": "a guess, made by putting other elements into a structure that a learned potential had relaxed, and scaling its cell", "space_group": "I-42m", "cell": {"a": 5.959, "c": 12.004}, "sites": [["Cu", "4c", 0, 0.5, 0], ["Mo", "2a", 0, 0, 0], ["Te", "8i", 0.2414, 0.2414, 0.1259]]}}, "values": {"formation_energy_eV_per_atom": -0.118, "energy_above_hull_meV_per_atom": 53, "cohesive_energy_eV_per_atom": 3.59, "band_gap_eV": 0.49, "gap_is_direct": false, "least_direct_gap_eV": 0.66, "density_g_per_cm3": 6.31, "volume_Å3_per_atom": 27.56, "magnetic_order": "none", "formation_energy_with_spin_orbit_eV_per_atom": -0.113, "band_gap_with_spin_orbit_eV": 0.41, "least_direct_gap_with_spin_orbit_eV": 0.59, "dimensions_of_bonding": 2, "is_polar": false, "nearest_neighbours_Å": {"Cu–Te": 2.56, "Mo–Te": 2.57}, "neighbours": {"Cu": "4 Te at 2.56 Å and 2 Mo at 2.86 Å [CuTe₄ tetrahedron, angles 105 to 112°]", "Mo": "4 Te at 2.57 Å and 4 Cu at 2.86 Å [MoTe₄ tetrahedron, angles 105 to 112°]", "Te": "2 Cu at 2.56 Å and 1 Mo at 2.57 Å"}, "lowest_mixture_of_other_formulas": [{"formula": "CuTe", "space_group": "Pmmn", "share_of_atoms": 0.571, "formation_energy_eV_per_atom": -0.069, "structure_is_from": "the Materials Project"}, {"formula": "MoTe2", "space_group": "P6_3/mmc", "share_of_atoms": 0.429, "formation_energy_eV_per_atom": -0.306, "structure_is_from": "the Materials Project"}], "energy_above_that_mixture_meV_per_atom": 53}, "notes_on_the_results": {"notes": ["With a gap as narrow as this crystal's, r²SCAN+rVV10 can put the wrong valley lowest, as it does in Ge.", "Through its 4 Te, Cu shares edges with 2 Mo, and corners with 4 Cu (Cu–Te–Cu 105°). Through its 4 Te, Mo shares edges with 4 Cu.", "The strongest bonds, judged by their lengths, form layers, and the shortest contact between those is Te–Te at 3.97 Å.", "No moments survive from a start with parallel spins.", "The band gap is indirect, from the zone-boundary point k = (0.5, 0.5, 0) to the zone-boundary point k = (0, 0, 1). The least direct gap lies at the zone-boundary point k = (0.5, 0.5, 0). Here k is in the reciprocal axes of the conventional cell."]}, "run_times": {"relaxation_and_ground_state": ["The learned potential PET-MAD, first guess at the structure, which DFT may not use (7 atoms): 11 s on 4 vCPUs (AMD EPYC).", "r²SCAN+rVV10 single point, 3 runs (7 atoms): from 10 s (75 k-points, spin-polarised) to 21 s (256 k-points) on 4 vCPUs (AMD EPYC), summing to 44 s.", "r²SCAN+rVV10 relaxation (7 atoms, 5×5×5 k-mesh, 7 steps): 25 s on 4 vCPUs (AMD EPYC).", "r²SCAN+rVV10 relaxation (7 atoms, 200 k-points, 2 steps): 13 s on 16 vCPUs (AMD EPYC).", "r²SCAN+rVV10 single point with band energies, 2 runs (7 atoms, 147 k-points): 10 s (bands at 7 k-points) and 21 s (bands at 71 k-points) on 4 vCPUs (AMD EPYC).", "r²SCAN+rVV10+SOC single point with band energies (7 atoms, 75 k-points, bands at 10 k-points): 17 s on 16 vCPUs (AMD EPYC).", "Together these used 15 vCPU-minutes."]}}